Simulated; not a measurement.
{"formula": "CaZn2Ga3", "space_group": "P6/mmm", "property": "relaxed structure and formation energy", "method": {"name": "r²SCAN", "program": "dft", "known_error": "On alloys and other crystals with few anions or none in our tests, it missed measured formation enthalpies by 0.05 eV per atom and volumes by 1.5% on average. Its competing phases and elements may have used any of our builds. Put on one zero, their energies agreed within 0.13 meV per atom in nine of ten, but about one magnetic run in fifty ended in another state."}, "notes": ["A learned potential took the relaxation's first steps, and DFT finished it. No distortion of lower symmetry was looked for, except any that an order of spins or orbitals brings, so the crystal may be unstable against one.", "The hull is built from a list of measured and predicted phases of these elements, in the same method. Most of those were relaxed by a learned potential and then loosely by DFT, which in a few left the potential's cell as it was.", "The states at the Fermi level are averaged over about 0.1 eV.", "The formation energy is relative to fcc Ca, hcp Zn and α-Ga.", "Our list of phases has no other structure of this formula, so none was compared."], "values": {"formation_energy_eV_per_atom": -0.237, "energy_above_hull_meV_per_atom": 135, "cohesive_energy_eV_per_atom": 2.49, "band_gap_eV": 0.0, "states_at_fermi_level_per_eV_per_atom": 0.32, "unenhanced_sommerfeld_coefficient_mJ_per_K2_per_mol_of_atoms": 0.76, "density_g_per_cm3": 5.65, "volume_Å3_per_atom": 18.63, "magnetic_order": "none", "dimensions_of_bonding": 3, "is_polar": false, "nearest_neighbours_Å": {"Zn–Ga": 2.62, "Ca–Zn": 3.23}, "neighbours": {"Ca": "6 Zn at 3.23 Å, 12 Ga at 3.47 Å and 2 Ca at 4.12 Å", "Zn": "6 Ga at 2.62 Å, 3 Zn at 3.23 Å and 3 Ca at 3.23 Å", "Ga": "4 Zn at 2.62 Å, 4 Ga at 2.80 Å and 4 Ca at 3.47 Å [icosahedron]"}, "lowest_mixture_of_other_formulas": [{"formula": "CaZnGa3", "space_group": "I-4m2", "share_of_atoms": 0.762, "formation_energy_eV_per_atom": -0.438, "structure_is_from": "Alexandria"}, {"formula": "Ca4Zn51", "space_group": "R-3", "share_of_atoms": 0.195, "formation_energy_eV_per_atom": -0.196, "structure_is_from": "the Materials Project"}, {"formula": "Ga", "share_of_atoms": 0.043}], "energy_above_that_mixture_meV_per_atom": 135}, "structure": {"cell": {"a": 5.595, "c": 4.123}, "sites": [["Ca", "1a", 0, 0, 0], ["Zn", "2c", "1/3", "2/3", 0], ["Ga", "3g", 0.5, 0, 0.5]], "relaxed_in": "r²SCAN", "before_relaxation": {"source": "a calculated one from the Alexandria database", "space_group": "P6/mmm", "cell": {"a": 5.592, "c": 4.323}, "sites": [["Ca", "1a", 0, 0, 0], ["Zn", "2c", "1/3", "2/3", 0], ["Ga", "3g", 0.5, 0, 0.5]]}}, "notes_on_the_results": {"notes": ["No lower state came from starting with parallel spins."]}, "run_times": {"relaxation_and_ground_state": ["The learned potential PET-MAD, first guess at the structure, which DFT may not use (6 atoms): 14 s on 4 vCPUs (AMD EPYC).", "r²SCAN single point, 5 runs (6 atoms): from 7 s (441 k-points, light settings) to 20 s (972 k-points) on 4 vCPUs (Intel Xeon), summing to 61 s.", "r²SCAN relaxation (6 atoms, 441 k-points, 6 steps): 16 s on 4 vCPUs (Intel Xeon).", "r²SCAN relaxation (6 atoms, 972 k-points, 5 steps): 9 s on 16 vCPUs (Intel Xeon).", "r²SCAN single point with band energies (6 atoms, 490 k-points, bands at 171 k-points): 21 s on 4 vCPUs (Intel Xeon).", "Together these used 9.9 vCPU-minutes."]}}